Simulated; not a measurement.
{"material": "Pd(111) on MoSi₂(110) (molybdenum disilicide structure)", "family": "metal films on ceramics with which they would react", "design": {"metal": "Pd(111)", "substrate": "MoSi2(110)"}, "interface": "Pd(111) on MoSi₂(110) (molybdenum disilicide structure)", "metal_structure": "fcc", "model": "A clean film on a clean face, at 0 K. It is strained to a common cell with at least six of its atoms to a layer, and never to a smaller one or a multiple of that, even where the two lattices match, so it usually meets the face at many different sites. The work of adhesion is the work to part them, or twice the metal's surface energy if that is less. The contact angle follows from it by the Young–Dupré equation.", "method": "r²SCAN+rVV10 with PAW at 450 eV, in the DFT code. The learned potential PET-MAD searched for the face's reconstruction and the film's placing, and DFT relaxed the lowest that it found, with the ceramic's lower half held and the film's outer layers rigid. There is no dipole correction. Each material's crystal and surface energy, and an insulator's band edges, were calculated once beforehand, and aren't among this design's timed runs.", "check_against_measurements": {"summary": "This method failed its check. On 45 pairs that would react, changes in the work of adhesion were 1.3 J/m² from those of liquid drops, mostly read at second hand, where 0.45 was allowed and predicting none gives 0.94. Under half of the large changes had the right sign. The drops' works were divided by 0.78, for temperature. A real drop lies on the products of its reaction, while this film lies on the unreacted crystal. The angle was not scored, and the height and any barrier are unchecked.", "properties": {}}, "work_of_adhesion_J_per_m2": 3.78, "work_to_part_J_per_m2": 4.53, "work_to_part_before_sides_relax_J_per_m2": 4.66, "work_to_part_by_PET_MAD_J_per_m2": 3.79, "given_back_as_sides_relax_J_per_m2": {"film": 0.08, "ceramic": 0.04}, "contact_angle_degrees": 0, "metal_surface_energy_J_per_m2": 1.89, "ceramic_surface_energy_mean_of_both_faces_J_per_m2": 2.56, "first_layer_above_highest_ceramic_atom_angstrom": 2.07, "first_layer_to_nearest_ceramic_atom": {"Pd–Mo": {"least_angstrom": 2.61, "mean_angstrom": 2.72, "film_atoms": 16, "film_atoms_near_the_least": 14, "near_means_within_angstrom": 0.35}, "Pd–Si": {"least_angstrom": 2.37, "mean_angstrom": 2.49, "film_atoms": 16, "film_atoms_near_the_least": 16, "near_means_within_angstrom": 0.35}}, "in_the_top_angstrom_of_a_cell_of_the_bare_face": "2 Si and 1 Mo", "area_angstrom2": 105.9, "film_principal_strains": [0.0645, -0.0515], "angle_as_laid_between_film_shortest_in_plane_bond_and_face_shortest_repeat_degrees": 27.0, "k_mesh": [6, 1, 1], "crystals": ["MoSi₂ is indexed in I4/mmm, with a = 3.197 Å, c = 7.811 Å, as DFT relaxed it. It started from the Crystallography Open Database's entry 1010282, which PET-MAD relaxed first."], "structure_relaxed_by_PET_MAD": {"cell_angstrom": [[-2.265, 3.913, 0.0], [-20.282, -11.738, 0.0], [0.0, 0.0, 26.7]], "elements": ["Mo", "Mo", "Mo", "Mo", "Mo", "Mo", "Si", "Si", "Si", "Si", "Si", "Si", "Si", "Si", "Si", "Si", "Si", "Si", "Mo", "Mo", "Mo", "Mo", "Mo", "Mo", "Si", "Si", "Si", "Si", "Si", "Si", "Si", "Si", "Si", "Si", "Si", "Si", "Mo", "Mo", "Mo", "Mo", "Mo", "Mo", "Si", "Si", "Si", "Si", "Si", "Si", "Si", "Si", "Si", "Si", "Si", "Si", "Mo", "Mo", "Mo", "Mo", "Mo", "Mo", "Si", "Si", "Si", "Si", "Si", "Si", "Si", "Si", "Si", "Si", "Si", "Si", "Pd", "Pd", "Pd", "Pd", "Pd", "Pd", "Pd", "Pd", "Pd", "Pd", "Pd", "Pd", "Pd", "Pd", "Pd", "Pd", "Pd", "Pd", "Pd", "Pd", "Pd", "Pd", "Pd", "Pd", "Pd", "Pd", "Pd", "Pd", "Pd", "Pd", "Pd", "Pd", "Pd", "Pd", "Pd", "Pd", "Pd", "Pd", "Pd", "Pd", "Pd", "Pd", "Pd", "Pd", "Pd", "Pd", "Pd", "Pd", "Pd", "Pd", "Pd", "Pd", "Pd", "Pd", "Pd", "Pd", "Pd", "Pd", "Pd", "Pd", "Pd", "Pd", "Pd", "Pd"], "positions_angstrom": [[-14.652, -5.869, 5.577], [-12.404, -1.957, 5.577], [-7.891, -1.957, 5.577], [-5.643, 1.956, 5.577], [-21.412, -9.782, 5.577], [-19.164, -5.869, 5.577], [-12.384, -4.556, 5.5], [-10.136, -0.643, 5.5], [-5.623, -0.643, 5.5], [-3.375, 3.269, 5.5], [-19.145, -8.469, 5.5], [-16.897, -4.556, 5.5], [-16.922, -7.181, 5.5], [-12.41, -7.181, 5.5], [-10.161, -3.268, 5.5], [-5.649, -3.268, 5.5], [-3.401, 0.644, 5.5], [-19.17, -11.094, 5.5], [-18.034, -7.826, 7.746], [-13.521, -7.826, 7.746], [-11.273, -3.913, 7.746], [-6.761, -3.913, 7.746], [-4.513, -0.0, 7.746], [0.0, 0.0, 7.746], [-15.768, -6.514, 7.746], [-11.255, -6.514, 7.746], [-9.007, -2.601, 7.746], [-4.494, -2.601, 7.746], [-2.246, 1.312, 7.746], [-18.016, -10.427, 7.746], [-13.54, -5.225, 7.746], [-9.027, -5.225, 7.746], [-6.779, -1.312, 7.746], [-2.266, -1.312, 7.746], [-20.3, -9.137, 7.746], [-15.788, -9.137, 7.746], [-14.638, -5.897, 10.006], [-10.134, -5.885, 10.008], [-7.904, -1.938, 10.007], [-3.4, -1.926, 10.003], [-1.144, 1.972, 10.008], [-16.894, -9.798, 10.007], [-12.381, -4.577, 10.012], [-7.881, -4.545, 10.006], [-5.65, -0.62, 10.008], [-1.131, -0.628, 10.01], [-19.143, -8.481, 10.006], [-14.627, -8.499, 10.01], [-16.905, -7.195, 10.014], [-12.386, -7.2, 10.011], [-10.153, -3.276, 10.006], [-5.654, -3.244, 10.012], [-3.41, 0.677, 10.01], [-19.175, -11.083, 10.008], [-18.031, -7.857, 12.198], [-15.763, -3.953, 12.174], [-11.25, -3.933, 12.199], [-9.046, 0.026, 12.199], [-4.542, 0.046, 12.173], [-2.282, 3.941, 12.201], [-15.728, -6.625, 12.28], [-13.509, -2.647, 12.332], [-9.053, -2.523, 12.246], [-6.838, 1.412, 12.277], [-2.284, 1.344, 12.324], [-20.242, -6.59, 12.247], [-13.463, -5.314, 12.28], [-8.982, -5.294, 12.248], [-6.792, -1.258, 12.324], [-2.317, -1.194, 12.272], [-20.344, -9.061, 12.25], [-15.751, -9.171, 12.334], [-16.229, -0.199, 14.327], [-13.831, -1.449, 14.472], [-18.779, -1.674, 14.33], [-16.396, -2.854, 14.473], [-21.316, -3.125, 14.5], [-18.891, -4.377, 14.47], [-23.778, -4.681, 14.504], [-21.419, -5.86, 14.196], [-26.324, -6.122, 14.318], [-23.954, -7.335, 14.474], [-28.888, -7.607, 14.324], [-26.445, -8.873, 14.479], [-31.411, -9.098, 14.505], [-29.02, -10.269, 14.469], [-33.991, -10.459, 14.499], [-31.566, -11.731, 14.195], [-14.801, -2.695, 16.712], [-14.683, -0.004, 16.71], [-17.326, -4.156, 16.713], [-17.206, -1.451, 16.692], [-19.89, -5.624, 16.704], [-19.717, -2.919, 16.71], [-22.371, -7.079, 16.685], [-22.249, -4.414, 16.725], [-24.923, -8.576, 16.725], [-24.815, -5.883, 16.718], [-27.464, -10.046, 16.724], [-27.33, -7.345, 16.661], [-30.034, -11.513, 16.683], [-29.853, -8.8, 16.718], [-32.533, -12.94, 16.704], [-32.406, -10.291, 16.723], [-15.618, -1.27, 18.953], [-13.218, -2.493, 18.953], [-18.154, -2.738, 18.953], [-15.754, -3.96, 18.953], [-20.689, -4.205, 18.953], [-18.289, -5.428, 18.953], [-23.224, -5.672, 18.953], [-20.824, -6.895, 18.953], [-25.759, -7.14, 18.953], [-23.359, -8.362, 18.953], [-28.294, -8.607, 18.953], [-25.895, -9.83, 18.953], [-30.83, -10.074, 18.953], [-28.43, -11.297, 18.953], [-33.365, -11.541, 18.953], [-30.965, -12.764, 18.953], [-16.373, 0.034, 21.2], [-13.973, -1.189, 21.2], [-18.908, -1.433, 21.2], [-16.508, -2.656, 21.2], [-21.444, -2.901, 21.2], [-19.044, -4.123, 21.2], [-23.979, -4.368, 21.2], [-21.579, -5.591, 21.2], [-26.514, -5.835, 21.2], [-24.114, -7.058, 21.2], [-29.049, -7.302, 21.2], [-26.649, -8.525, 21.2], [-31.584, -8.77, 21.2], [-29.185, -9.992, 21.2], [-34.12, -10.237, 21.2], [-31.72, -11.46, 21.2]]}, "structure_relaxed_by_DFT": {"cell_angstrom": [[-2.265, 3.913, 0.0], [-20.282, -11.738, 0.0], [0.0, 0.0, 26.7]], "elements": ["Mo", "Mo", "Mo", "Mo", "Mo", "Mo", "Si", "Si", "Si", "Si", "Si", "Si", "Si", "Si", "Si", "Si", "Si", "Si", "Mo", "Mo", "Mo", "Mo", "Mo", "Mo", "Si", "Si", "Si", "Si", "Si", "Si", "Si", "Si", "Si", "Si", "Si", "Si", "Mo", "Mo", "Mo", "Mo", "Mo", "Mo", "Si", "Si", "Si", "Si", "Si", "Si", "Si", "Si", "Si", "Si", "Si", "Si", "Mo", "Mo", "Mo", "Mo", "Mo", "Mo", "Si", "Si", "Si", "Si", "Si", "Si", "Si", "Si", "Si", "Si", "Si", "Si", "Pd", "Pd", "Pd", "Pd", "Pd", "Pd", "Pd", "Pd", "Pd", "Pd", "Pd", "Pd", "Pd", "Pd", "Pd", "Pd", "Pd", "Pd", "Pd", "Pd", "Pd", "Pd", "Pd", "Pd", "Pd", "Pd", "Pd", "Pd", "Pd", "Pd", "Pd", "Pd", "Pd", "Pd", "Pd", "Pd", "Pd", "Pd", "Pd", "Pd", "Pd", "Pd", "Pd", "Pd", "Pd", "Pd", "Pd", "Pd", "Pd", "Pd", "Pd", "Pd", "Pd", "Pd", "Pd", "Pd", "Pd", "Pd", "Pd", "Pd", "Pd", "Pd", "Pd", "Pd"], "positions_angstrom": [[-14.652, -5.869, 5.577], [-12.404, -1.957, 5.577], [-7.891, -1.957, 5.577], [-5.643, 1.956, 5.577], [-21.412, -9.782, 5.577], [-19.164, -5.869, 5.577], [-12.384, -4.556, 5.5], [-10.136, -0.643, 5.5], [-5.623, -0.643, 5.5], [-3.375, 3.269, 5.5], [-19.145, -8.469, 5.5], [-16.897, -4.556, 5.5], [-16.922, -7.181, 5.5], [-12.41, -7.181, 5.5], [-10.161, -3.268, 5.5], [-5.649, -3.268, 5.5], [-3.401, 0.644, 5.5], [-19.17, -11.094, 5.5], [-18.034, -7.826, 7.746], [-13.521, -7.826, 7.746], [-11.273, -3.913, 7.746], [-6.761, -3.913, 7.746], [-4.513, 0.0, 7.746], [0.0, 0.0, 7.746], [-15.768, -6.514, 7.746], [-11.255, -6.514, 7.746], [-9.007, -2.601, 7.746], [-4.494, -2.601, 7.746], [-2.246, 1.312, 7.746], [-18.016, -10.427, 7.746], [-13.54, -5.225, 7.746], [-9.027, -5.225, 7.746], [-6.779, -1.312, 7.746], [-2.266, -1.312, 7.746], [-20.3, -9.137, 7.746], [-15.788, -9.137, 7.746], [-14.634, -5.902, 10.0], [-10.13, -5.887, 10.0], [-7.9, -1.942, 9.999], [-3.396, -1.929, 9.999], [-1.141, 1.97, 9.999], [-16.892, -9.801, 10.0], [-12.383, -4.581, 10.016], [-7.884, -4.552, 10.003], [-5.649, -0.625, 10.012], [-1.13, -0.634, 10.014], [-19.146, -8.486, 10.004], [-14.627, -8.504, 10.014], [-16.902, -7.197, 10.016], [-12.383, -7.206, 10.013], [-10.147, -3.278, 10.004], [-5.648, -3.249, 10.014], [-3.405, 0.674, 10.012], [-19.169, -11.083, 10.004], [-18.033, -7.854, 12.206], [-15.767, -3.946, 12.186], [-11.249, -3.929, 12.207], [-9.04, 0.013, 12.206], [-4.528, 0.027, 12.187], [-2.269, 3.932, 12.207], [-15.724, -6.62, 12.296], [-13.508, -2.652, 12.319], [-9.037, -2.532, 12.25], [-6.822, 1.398, 12.289], [-2.281, 1.341, 12.312], [-20.236, -6.584, 12.245], [-13.47, -5.316, 12.293], [-8.988, -5.298, 12.245], [-6.787, -1.266, 12.314], [-2.31, -1.215, 12.288], [-20.345, -9.076, 12.251], [-15.749, -9.174, 12.319], [-16.227, -0.207, 14.299], [-13.81, -1.45, 14.445], [-18.775, -1.681, 14.302], [-16.391, -2.861, 14.48], [-21.311, -3.137, 14.491], [-18.901, -4.395, 14.443], [-23.794, -4.7, 14.489], [-21.417, -5.877, 14.175], [-26.322, -6.148, 14.292], [-23.946, -7.346, 14.443], [-28.876, -7.626, 14.294], [-26.439, -8.891, 14.476], [-31.39, -9.098, 14.489], [-29.019, -10.284, 14.441], [-33.982, -10.473, 14.491], [-31.554, -11.745, 14.175], [-14.797, -2.701, 16.685], [-14.682, -0.013, 16.678], [-17.323, -4.163, 16.685], [-17.204, -1.455, 16.665], [-19.888, -5.626, 16.675], [-19.711, -2.923, 16.678], [-22.372, -7.087, 16.655], [-22.246, -4.417, 16.695], [-24.916, -8.58, 16.695], [-24.815, -5.891, 16.689], [-27.466, -10.056, 16.695], [-27.326, -7.357, 16.639], [-30.028, -11.519, 16.655], [-29.848, -8.804, 16.689], [-32.532, -12.944, 16.675], [-32.406, -10.297, 16.695], [-15.626, -1.256, 18.907], [-13.226, -2.479, 18.907], [-18.162, -2.724, 18.907], [-15.762, -3.946, 18.907], [-20.697, -4.191, 18.907], [-18.297, -5.414, 18.907], [-23.232, -5.658, 18.907], [-20.832, -6.881, 18.907], [-25.767, -7.125, 18.907], [-23.367, -8.348, 18.907], [-28.302, -8.593, 18.907], [-25.903, -9.815, 18.907], [-30.838, -10.06, 18.907], [-28.438, -11.283, 18.907], [-33.373, -11.527, 18.907], [-30.973, -12.75, 18.907], [-16.381, 0.048, 21.154], [-13.981, -1.175, 21.154], [-18.916, -1.419, 21.154], [-16.516, -2.642, 21.154], [-21.452, -2.886, 21.154], [-19.052, -4.109, 21.154], [-23.987, -4.354, 21.154], [-21.587, -5.577, 21.154], [-26.522, -5.821, 21.154], [-24.122, -7.044, 21.154], [-29.057, -7.288, 21.154], [-26.657, -8.511, 21.154], [-31.592, -8.756, 21.154], [-29.193, -9.978, 21.154], [-34.128, -10.223, 21.154], [-31.728, -11.446, 21.154]]}, "work_of_adhesion_is_capped": "The calculated work to part is larger than the metal's own work of cohesion, so the work of adhesion is the latter. The work to part is the interface's, and a margin of under about 0.1 J/m² doesn't settle which would break first.", "notes_on_the_results": {"warnings": ["By PET-MAD's energies of known phases, these two would react, by 0.39 eV an atom. This is their contact before any new phase has grown."]}, "run_times": ["search of a film's placings with PET-MAD (136 atoms): 63 s on 16 vCPUs (Intel Xeon).", "r²SCAN+rVV10 relaxation of a slab, 5 runs (64 to 136 atoms): 77 to 230 s each on 16 vCPUs (AMD EPYC, Intel Xeon)."]}